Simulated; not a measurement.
{"series": "Core levels after adsorption of compounds of Ga on hydroxylated α-Al₂O₃(0001), with 15.3 bridging OH per nm²", "what_changes": "the ligands", "about": "These values are gathered from the members' own records, and the series may have further members that aren't given here. A pair of members is compared in the methods that have both. The methods disagree on it if two put it in opposite orders, each by more than any stated margin, and it's otherwise too close to tell if one is within that margin. Signs are counted likewise. A percentage is null where the mean size is within the margin. Agreement between methods doesn't show that they're right.", "quantities": [{"quantity": "Ga 2p3/2 binding energy from the clean face's vacuum level, in eV", "methods_and_checks": ["Plane-wave PAW DFT in VASP 6.6.1, as the difference of total energies with and without a core hole, corrected on a surface for the hole's periodic images. Each functional takes the same structure, which r²SCAN+rVV10 in our DFT code relaxed, mostly from a learned potential's proposal. Each element's binding energies are tied to one measured line, so the functionals' agreement on their size shows little, and it's their changes between members that test them. The runs have a frozen core, and on our test molecules r²SCAN's 2p shifts of Al, Si, P and S were on average 6 to 7% larger than all-electron PySCF's, by up to 0.6 eV, and some metals' were off by as large a share or more. A small shift whose initial- and final-state parts nearly cancel can be off by a larger one. A member with unlike atoms of an element gives the sort that its note names. Unless the quantity names an element, that atom can be of another element from one member to the next, as the one that binds comes first. Outside metals each face has its own zero, its vacuum level, so a change of binding energy between faces includes that of their potentials, and spectra wouldn't show it as it stands. Members can differ in their site and coverage, and their own records have the known errors."], "members": [{"member": "GaF3", "note": "2p3/2 of Ga in GaF3, bonded to 3 F, and to O of the surface; its sort is unchecked against measurements", "r²SCAN": 1123.11, "HSE06": 1123.25, "PBEsol": 1122.87}, {"member": "GaCl3", "note": "2p3/2 of Ga in GaCl3, bonded to 3 Cl, and to O of the surface; its own record has a doubt; its sort is unchecked against measurements", "r²SCAN": 1123.21, "HSE06": 1123.27, "PBEsol": 1122.98}, {"member": "GaBr3", "note": "2p3/2 of Ga in GaBr3, bonded to 3 Br, and to O of the surface; its own record has a doubt; its sort is unchecked against measurements", "r²SCAN": 1123.09, "HSE06": 1123.15, "PBEsol": 1122.87}, {"member": "GaMe3", "note": "2p3/2 of Ga in GaMe3, bonded to 3 C, and to O of the surface; its sort is unchecked against measurements", "r²SCAN": 1120.93, "HSE06": 1120.93, "PBEsol": 1120.82}, {"member": "GaEt3", "note": "2p3/2 of Ga in GaEt3, bonded to 3 C, and to O of the surface; its sort is unchecked against measurements", "r²SCAN": 1120.68, "HSE06": 1120.68, "PBEsol": 1120.56}, {"member": "Ga(NMe2)3", "note": "2p3/2 of Ga in Ga(NMe2)3, bonded to 3 N, and to O of the surface; its sort is unchecked against measurements", "r²SCAN": 1121.57, "HSE06": 1121.62, "PBEsol": 1121.41}], "agreement": {"margin": 0.1, "all methods": {"on_each_member's_sign": {"agree": 6, "disagree": 0}, "on_each_pair's_order": {"agree": 13, "disagree": 0, "too_close_to_tell": 2}}, "HSE06 against r²SCAN": {"on_each_member's_sign": {"agree": 6, "disagree": 0}, "on_each_pair's_order": {"agree": 13, "disagree": 0, "too_close_to_tell": 2}, "mean_difference": 0.0517, "mean_absolute_difference_as_percent_of_the_mean_size": 0.0, "mean_absolute_difference_in_changes_between_members_as_percent_of_their_mean_size": 4.3}, "PBEsol against r²SCAN": {"on_each_member's_sign": {"agree": 6, "disagree": 0}, "on_each_pair's_order": {"agree": 13, "disagree": 0, "too_close_to_tell": 2}, "mean_difference": -0.18, "mean_absolute_difference_as_percent_of_the_mean_size": 0.0, "mean_absolute_difference_in_changes_between_members_as_percent_of_their_mean_size": 5.0}}}, {"quantity": "shift of the named atom's line from the free molecule's, in eV", "methods_and_checks": ["Plane-wave PAW DFT in VASP 6.6.1, as the difference of total energies with and without a core hole, corrected on a surface for the hole's periodic images. Each functional takes the same structure, which r²SCAN+rVV10 in our DFT code relaxed, mostly from a learned potential's proposal. Each element's binding energies are tied to one measured line, so the functionals' agreement on their size shows little, and it's their changes between members that test them. The runs have a frozen core, and on our test molecules r²SCAN's 2p shifts of Al, Si, P and S were on average 6 to 7% larger than all-electron PySCF's, by up to 0.6 eV, and some metals' were off by as large a share or more. A small shift whose initial- and final-state parts nearly cancel can be off by a larger one. A member with unlike atoms of an element gives the sort that its note names. Unless the quantity names an element, that atom can be of another element from one member to the next, as the one that binds comes first. Outside metals each face has its own zero, its vacuum level, so a change of binding energy between faces includes that of their potentials, and spectra wouldn't show it as it stands. Members can differ in their site and coverage, and their own records have the known errors."], "members": [{"member": "GaF3", "note": "2p3/2 of Ga in GaF3, bonded to 3 F, and to O of the surface; counted from free GaF3's Ga bonded to 3 F; its sort is unchecked against measurements", "r²SCAN": -4.0, "HSE06": -4.03, "PBEsol": -4.03}, {"member": "GaBr3", "note": "2p3/2 of Ga in GaBr3, bonded to 3 Br, and to O of the surface; counted from free GaBr3's Ga bonded to 3 Br; its own record has a doubt; its sort is unchecked against measurements", "r²SCAN": -2.66, "HSE06": -2.69, "PBEsol": -2.65}, {"member": "GaMe3", "note": "2p3/2 of Ga in GaMe3, bonded to 3 C, and to O of the surface; counted from free GaMe3's Ga bonded to 3 C; its sort is unchecked against measurements", "r²SCAN": -2.22, "HSE06": -2.23, "PBEsol": -2.25}, {"member": "GaEt3", "note": "2p3/2 of Ga in GaEt3, bonded to 3 C, and to O of the surface; counted from free GaEt3's Ga bonded to 3 C; its sort is unchecked against measurements", "r²SCAN": -2.09, "HSE06": -2.09, "PBEsol": -2.11}, {"member": "Ga(NMe2)3", "note": "2p3/2 of Ga in Ga(NMe2)3, bonded to 3 N, and to O of the surface; counted from free Ga(NMe2)3's Ga bonded to 3 N; its sort is unchecked against measurements", "r²SCAN": -1.05, "HSE06": -1.08, "PBEsol": -1.07}], "agreement": {"margin": 0.1, "all methods": {"on_each_member's_sign": {"agree": 5, "disagree": 0}, "on_each_pair's_order": {"agree": 10, "disagree": 0}}, "HSE06 against r²SCAN": {"on_each_member's_sign": {"agree": 5, "disagree": 0}, "on_each_pair's_order": {"agree": 10, "disagree": 0}, "mean_difference": -0.02, "mean_absolute_difference_as_percent_of_the_mean_size": 0.8, "mean_absolute_difference_in_changes_between_members_as_percent_of_their_mean_size": 1.2}, "PBEsol against r²SCAN": {"on_each_member's_sign": {"agree": 5, "disagree": 0}, "on_each_pair's_order": {"agree": 10, "disagree": 0}, "mean_difference": -0.018, "mean_absolute_difference_as_percent_of_the_mean_size": 0.9, "mean_absolute_difference_in_changes_between_members_as_percent_of_their_mean_size": 1.4}}}, {"quantity": "shift from the substrate's own line, of a surface atom that the species has changed, in eV", "methods_and_checks": ["Plane-wave PAW DFT in VASP 6.6.1, as the difference of total energies with and without a core hole, corrected on a surface for the hole's periodic images. Each functional takes the same structure, which r²SCAN+rVV10 in our DFT code relaxed, mostly from a learned potential's proposal. Each element's binding energies are tied to one measured line, so the functionals' agreement on their size shows little, and it's their changes between members that test them. The runs have a frozen core, and on our test molecules r²SCAN's 2p shifts of Al, Si, P and S were on average 6 to 7% larger than all-electron PySCF's, by up to 0.6 eV, and some metals' were off by as large a share or more. A small shift whose initial- and final-state parts nearly cancel can be off by a larger one. A member with unlike atoms of an element gives the sort that its note names. Unless the quantity names an element, that atom can be of another element from one member to the next, as the one that binds comes first. Outside metals each face has its own zero, its vacuum level, so a change of binding energy between faces includes that of their potentials, and spectra wouldn't show it as it stands. Members can differ in their site and coverage, and their own records have the known errors."], "members": [{"member": "GaF3", "note": "1s of surface O bonded to H and 2 Al, and to Ga of the species; its sort is unchecked against measurements", "r²SCAN": 2.77, "HSE06": 2.82, "PBEsol": 2.62}, {"member": "GaCl3", "note": "1s of surface O bonded to H and 2 Al, and to Ga of the species; its own record has a doubt; its sort is unchecked against measurements", "r²SCAN": 2.46, "HSE06": 2.48, "PBEsol": 2.31}, {"member": "GaBr3", "note": "1s of surface O bonded to H and Al, and to Ga of the species; its own record has a doubt; its sort is unchecked against measurements", "r²SCAN": 2.33, "HSE06": 2.34, "PBEsol": 2.17}, {"member": "GaMe3", "note": "1s of surface O bonded to H and 2 Al, and to Ga of the species; its sort is unchecked against measurements", "r²SCAN": 1.8, "HSE06": 1.82, "PBEsol": 1.68}, {"member": "GaEt3", "note": "1s of surface O bonded to H and 2 Al, and to Ga of the species; its sort is unchecked against measurements", "r²SCAN": 1.71, "HSE06": 1.74, "PBEsol": 1.59}, {"member": "Ga(NMe2)3", "note": "1s of surface O bonded to H and 2 Al, and to Ga of the species; its sort is unchecked against measurements", "r²SCAN": 1.93, "HSE06": 1.95, "PBEsol": 1.79}], "agreement": {"margin": 0.1, "all methods": {"on_each_member's_sign": {"agree": 6, "disagree": 0}, "on_each_pair's_order": {"agree": 14, "disagree": 0, "too_close_to_tell": 1}}, "HSE06 against r²SCAN": {"on_each_member's_sign": {"agree": 6, "disagree": 0}, "on_each_pair's_order": {"agree": 14, "disagree": 0, "too_close_to_tell": 1}, "mean_difference": 0.025, "mean_absolute_difference_as_percent_of_the_mean_size": 1.2, "mean_absolute_difference_in_changes_between_members_as_percent_of_their_mean_size": 3.0}, "PBEsol against r²SCAN": {"on_each_member's_sign": {"agree": 6, "disagree": 0}, "on_each_pair's_order": {"agree": 14, "disagree": 0, "too_close_to_tell": 1}, "mean_difference": -0.14, "mean_absolute_difference_as_percent_of_the_mean_size": 6.5, "mean_absolute_difference_in_changes_between_members_as_percent_of_their_mean_size": 3.9}}}, {"quantity": "C 1s binding energy from the clean face's vacuum level, in eV", "methods_and_checks": ["Plane-wave PAW DFT in VASP 6.6.1, as the difference of total energies with and without a core hole, corrected on a surface for the hole's periodic images. Each functional takes the same structure, which r²SCAN+rVV10 in our DFT code relaxed, mostly from a learned potential's proposal. Each element's binding energies are tied to one measured line, so the functionals' agreement on their size shows little, and it's their changes between members that test them. The runs have a frozen core, and on our test molecules r²SCAN's 2p shifts of Al, Si, P and S were on average 6 to 7% larger than all-electron PySCF's, by up to 0.6 eV, and some metals' were off by as large a share or more. A small shift whose initial- and final-state parts nearly cancel can be off by a larger one. A member with unlike atoms of an element gives the sort that its note names. Unless the quantity names an element, that atom can be of another element from one member to the next, as the one that binds comes first. Outside metals each face has its own zero, its vacuum level, so a change of binding energy between faces includes that of their potentials, and spectra wouldn't show it as it stands. Members can differ in their site and coverage, and their own records have the known errors."], "members": [{"member": "GaMe3", "note": "1s of C in GaMe3, bonded to 3 H and Ga; its sort is unchecked against measurements", "r²SCAN": 288.0, "HSE06": 288.0, "PBEsol": 288.09}, {"member": "GaEt3", "note": "1s of C in GaEt3, bonded to 2 H, C and Ga; its sort is unchecked against measurements", "r²SCAN": 287.91, "HSE06": 287.92, "PBEsol": 288.03}, {"member": "Ga(NMe2)3", "note": "1s of C in Ga(NMe2)3, bonded to 3 H and N; its sort is unchecked against measurements", "r²SCAN": 289.78, "HSE06": 289.79, "PBEsol": 289.76}], "agreement": {"margin": 0.1, "all methods": {"on_each_member's_sign": {"agree": 3, "disagree": 0}, "on_each_pair's_order": {"agree": 2, "disagree": 0, "too_close_to_tell": 1}}, "HSE06 against r²SCAN": {"on_each_member's_sign": {"agree": 3, "disagree": 0}, "on_each_pair's_order": {"agree": 2, "disagree": 0, "too_close_to_tell": 1}, "mean_difference": 0.00667, "mean_absolute_difference_as_percent_of_the_mean_size": 0.0, "mean_absolute_difference_in_changes_between_members_as_percent_of_their_mean_size": 0.5}, "PBEsol against r²SCAN": {"on_each_member's_sign": {"agree": 3, "disagree": 0}, "on_each_pair's_order": {"agree": 2, "disagree": 0, "too_close_to_tell": 1}, "mean_difference": 0.0633, "mean_absolute_difference_as_percent_of_the_mean_size": 0.0, "mean_absolute_difference_in_changes_between_members_as_percent_of_their_mean_size": 7.5}}}]}